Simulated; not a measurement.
{"formula": "KIn2Sn2Br7", "space_group": "Imm2", "property": "orbital make-up of the electronic states", "method": {"name": "r²SCAN+rVV10, with Löwdin's projections of the states", "program": "our DFT code", "known_error": "In our tests on 61 crystals, our DFT code and VASP agreed within 0.05 eV on a centre and 1 point on a share nine times in ten, but another choice of orbitals often changes a share by 10 to 60% of itself, and typically moves a centre by 0.1 eV, or by 0.3 for an early metal's d and 0.7 for a metal's p."}, "notes": ["Our DFT code projects the states on free atoms' orbitals, made orthogonal by Löwdin's method, and our own script averages over energy, so counts and shares are approximate.", "A shell's centre is the mean energy of the middle 80% of its filled states, over all its element's atoms, and its marks are the means around their 10% and 90% points. Its count includes its share of the bonds, so a formally empty shell has one too.", "Energies are from the valence-band top, and states are counted down to −17 eV. A shell may have gaps between its marks, so its centre is a mean and needn't be a level. Weight in a distant band can pull a mark far out, and the centre too.", "The shares of the highest filled and the lowest empty state are means over any states that are degenerate with them. Those within 0.3 eV can differ, since a flatter band nearby can outweigh that state.", "The rest of the states lies in shells that aren't named, such as most elements' outer s, or in no orbital, as between the atoms. Most metals' empty p shells aren't projected on, so their neighbours' counts and shares take in part of that weight.", "These states are calculated without spin–orbit coupling, which would split Br 4p, In 5p and Sn 5p.", "The remaining notes are on the crystal's structure and ground state.", "The gap of a halide in r²SCAN+rVV10 is typically 25 to 35% too narrow, by our tests.", "With spin–orbit coupling a gap in r²SCAN+rVV10 is usually too narrow, so it needn't be nearer the real one than the gap without."], "structure": {"cell": {"a": 5.749, "b": 23.985, "c": 6.373}, "sites": [["K", "2a", 0, 0, 0], ["In", "4d", 0, 0.2917, 0.519], ["Sn", "4d", 0, 0.3849, 0.9097], ["Br", "2b", 0, 0.5, 0.7986], ["Br", "4d", 0, 0.1134, 0.3624], ["Br", "4d", 0, 0.2635, 0.0645], ["Br", "4d", 0, 0.415, 0.3182]], "relaxed_in": "r²SCAN+rVV10", "starting_structure": "a calculated one from the Alexandria database"}, "values": {"filled_shells": {"K 3p": {"electrons_per_atom": 6.0, "centre_eV": -13.99, "lower_mark_eV": -14.0, "upper_mark_eV": -14.0}, "In 5s": {"electrons_per_atom": 1.8, "centre_eV": -3.14, "lower_mark_eV": -5.4, "upper_mark_eV": -0.6}, "In 5p": {"electrons_per_atom": 0.9, "centre_eV": null, "lower_mark_eV": null, "upper_mark_eV": -1.7}, "Sn 5s": {"electrons_per_atom": 1.8, "centre_eV": -5.8, "lower_mark_eV": -8.8, "upper_mark_eV": -0.8}, "Sn 5p": {"electrons_per_atom": 1.6, "centre_eV": null, "lower_mark_eV": null, "upper_mark_eV": -1.7}, "Br 4p": {"electrons_per_atom": 5.4, "centre_eV": -2.97, "lower_mark_eV": -4.8, "upper_mark_eV": -1.7}}, "shares_within_0.3_eV_of_the_valence_band_top_percent": {"Br 4p": 49, "Sn 5s": 24, "In 5s": 19, "Sn 5p": 4, "In 5p": 2, "the rest": 2}, "shares_within_0.3_eV_of_the_conduction_band_bottom_percent": {"Sn 5p": 42, "In 5p": 29, "Br 4p": 11, "In 5s": 4, "Sn 5s": 3, "the rest": 11}, "shares_of_the_highest_filled_state_percent": {"Br 4p": 50, "Sn 5s": 27, "In 5s": 17, "In 5p": 2, "Sn 5p": 2, "the rest": 2}, "shares_of_the_lowest_empty_state_percent": {"Sn 5p": 62, "In 5p": 19, "Br 4p": 3, "Sn 5s": 1, "In 5s": 1, "the rest": 15}}, "ground_state": {"method": "r²SCAN+rVV10", "program": "our DFT code", "energy_above_hull_meV_per_atom": 89, "magnetic_order": "none"}, "notes_on_the_results": {"notes": ["Part of In 5p lies far down, among the s bands, which pull its lower mark down to −15.4 eV, and can pull its centre too, which comes out at −4.96 eV, so neither is given as a value.", "Part of Sn 5p lies far down, among the s bands, which pull its lower mark down to −14.7 eV, and can pull its centre too, which comes out at −4.90 eV, so neither is given as a value.", "The highest energy at which K 3p holds most of the states is −13.91 eV, and the next band begins 5.85 eV above that."]}, "run_times": {"this_property": ["Our DFT code, r²SCAN+rVV10 single point with density of states (12 atoms, 5×5×5 k-mesh, 10×10×10 k-mesh for the density of states): 3.1 min on 16 vCPUs (Intel Xeon)."]}}